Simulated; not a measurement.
{"formula": "Sr2MnPt3As4", "space_group": "P-4m2", "property": "plasma frequency and Fermi velocity", "method": {"name": "r²SCAN", "program": "The DFT code and BoltzTraP2 26.3.1", "known_error": "In our tests on 28 metals, its plasma frequencies missed the measured ones by 13% in the median and were mostly too high, most of all in the magnets Fe and FeSn, at 1.7 and 2.6 times the measured."}, "notes": ["BoltzTraP2 interpolated the bands from 252 irreducible k-points. The sums over the Fermi surface are at 300 K, without spin–orbit coupling. The plasma frequency is Drude's, unscreened. All electrons are taken to have one mean free path λ, which isn't calculated. Correlations that make electrons heavier are left out.", "These are the figures of the magnetic order that is given, and can change much with that order.", "The remaining notes are on the crystal's structure and ground state.", "r²SCAN can give a metal moments that are too large, or that the real one lacks, and can choose the wrong order."], "caution": "The crystal's structure or ground state is in some doubt; see the notes after the results.", "values": {"plasma_frequency_eV": 3.49, "rms_fermi_velocity_1e5_m_per_s": 5.73, "resistivity_times_mean_free_path_1e-16_ohm_m2": 25.7, "lowest_plasma_frequency_eV": 2.06, "highest_plasma_frequency_eV": 4.02, "resistivity_times_mean_free_path_along_best_axis_1e-16_ohm_m2": 19.8, "resistivity_times_mean_free_path_along_worst_axis_1e-16_ohm_m2": 64.5, "spin_polarisation_of_current_percent": 30}, "structure": {"cell": {"a": 4.427, "c": 10.276}, "sites": [["Sr", "2g", 0, 0.5, 0.2565], ["Mn", "1a", 0, 0, 0], ["Pt", "1b", 0.5, 0.5, 0], ["Pt", "2g", 0, 0.5, 0.6165], ["As", "1c", 0.5, 0.5, 0.5], ["As", "1d", 0, 0, 0.5], ["As", "2g", 0, 0.5, 0.8641]], "relaxed_in": "r²SCAN", "starting_structure": "a calculated one from the Alexandria database"}, "ground_state": {"method": "r²SCAN", "program": "dft", "energy_above_hull_meV_per_atom": 82, "magnetic_order": "ferromagnetic", "kind_of_order_is_decided_in_this_method": false}, "notes_on_the_results": {"notes": ["The plasma frequency is 4.02 eV in the ab plane and 2.06 along c, with a root mean square of 3.49.", "The resistivity times λ is 19.8 × 10⁻¹⁶ Ω m² in the ab plane and 64.5 along c, with a harmonic mean of 25.7.", "The mean plasma frequency is 2.82 eV for the majority spin and 2.06 eV for the minority spin, which add in squares. In these sums the two spins have 0.13 and 0.16 states per eV and atom, with root-mean-square velocities of 6.89 and 4.56 × 10⁵ m/s. With one relaxation time, the current's spin polarisation is 30%, in favour of the majority spin.", "The remaining notes are on the crystal's structure and ground state.", "The magnetic order is undecided, since the lowest states are too close to rank with confidence."]}, "run_times": {"this_property": ["r²SCAN single point with band energies, 5 runs (10 atoms, 512 k-points, spin-polarised): from 27 s (bands at 50 k-points) to 85 s (bands at 320 k-points) on 16 vCPUs (AMD EPYC), summing to 4.8 min.", "BoltzTraP2, band interpolation and Boltzmann transport, 3 runs (10 atoms, 10 bands): from 8 s (50 irreducible k-points) to 10 s (115 irreducible k-points) on 4 vCPUs (AMD EPYC), summing to 26 s.", "Together these used 79 vCPU-minutes."]}}